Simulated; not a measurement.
{"material": "Au(111) on ZrSi(210) (FeB structure)", "family": "metal films on ceramics with which they would react", "design": {"metal": "Au(111)", "substrate": "ZrSi(210)"}, "interface": "Au(111) on ZrSi(210) (FeB structure)", "metal_structure": "fcc", "model": "A clean film on a clean face, at 0 K. It is strained to a common cell with at least six of its atoms to a layer, and never to a smaller one or a multiple of that, even where the two lattices match, so it usually meets the face at many different sites. The work of adhesion is the work to part them, or twice the metal's surface energy if that is less. The contact angle follows from it by the Young–Dupré equation.", "method": "r²SCAN+rVV10 with PAW at 450 eV, in the DFT code. The learned potential PET-MAD searched for the face's reconstruction and the film's placing, and DFT relaxed the lowest that it found, with the ceramic's lower half held and the film's outer layers rigid. There is no dipole correction. Each material's crystal and surface energy, and an insulator's band edges, were calculated once beforehand, and aren't among this design's timed runs.", "check_against_measurements": {"summary": "This method failed its check. On 45 pairs that would react, changes in the work of adhesion were 1.3 J/m² from those of liquid drops, mostly read at second hand, where 0.45 was allowed and predicting none gives 0.94. Under half of the large changes had the right sign. The drops' works were divided by 0.78, for temperature. A real drop lies on the products of its reaction, while this film lies on the unreacted crystal. The angle was not scored, and the height and any barrier are unchecked.", "properties": {}}, "work_of_adhesion_J_per_m2": 2.45, "work_to_part_J_per_m2": 2.55, "work_to_part_before_sides_relax_J_per_m2": 2.8, "work_to_part_by_PET_MAD_J_per_m2": 2.04, "given_back_as_sides_relax_J_per_m2": {"film": 0.17, "ceramic": 0.09}, "contact_angle_degrees": 0, "metal_surface_energy_J_per_m2": 1.22, "ceramic_surface_energy_mean_of_both_faces_J_per_m2": 1.79, "first_layer_above_highest_ceramic_atom_angstrom": 1.89, "first_layer_to_nearest_ceramic_atom": {"Au–Si": {"least_angstrom": 2.42, "mean_angstrom": 2.69, "film_atoms": 15, "film_atoms_near_the_least": 11, "near_means_within_angstrom": 0.35}, "Au–Zr": {"least_angstrom": 2.74, "mean_angstrom": 2.97, "film_atoms": 15, "film_atoms_near_the_least": 13, "near_means_within_angstrom": 0.35}}, "in_the_top_angstrom_of_a_cell_of_the_bare_face": "4 Si and 4 Zr", "area_angstrom2": 109.4, "film_principal_strains": [0.0253, -0.0231], "angle_as_laid_between_film_shortest_in_plane_bond_and_face_shortest_repeat_degrees": 13.6, "k_mesh": [3, 3, 1], "crystals": ["ZrSi is indexed in Pnma, with a = 6.993 Å, b = 3.785 Å, c = 5.306 Å, as DFT relaxed it. It started from the Materials Project's entry mp-893, which PET-MAD relaxed first."], "structure_relaxed_by_PET_MAD": {"cell_angstrom": [[-10.306, 0.0, 0.0], [0.0, -10.612, 0.0], [0.0, 0.0, 28.958]], "elements": ["Si", "Si", "Si", "Si", "Zr", "Zr", "Zr", "Zr", "Zr", "Zr", "Zr", "Zr", "Si", "Si", "Si", "Si", "Si", "Si", "Si", "Si", "Zr", "Zr", "Zr", "Zr", "Zr", "Zr", "Zr", "Zr", "Si", "Si", "Si", "Si", "Si", "Si", "Si", "Si", "Zr", "Zr", "Zr", "Zr", "Zr", "Zr", "Zr", "Zr", "Si", "Si", "Si", "Si", "Si", "Si", "Si", "Si", "Zr", "Zr", "Zr", "Zr", "Zr", "Zr", "Zr", "Zr", "Si", "Si", "Si", "Si", "Au", "Au", "Au", "Au", "Au", "Au", "Au", "Au", "Au", "Au", "Au", "Au", "Au", "Au", "Au", "Au", "Au", "Au", "Au", "Au", "Au", "Au", "Au", "Au", "Au", "Au", "Au", "Au", "Au", "Au", "Au", "Au", "Au", "Au", "Au", "Au", "Au", "Au", "Au", "Au", "Au", "Au", "Au", "Au", "Au", "Au", "Au", "Au", "Au", "Au", "Au", "Au", "Au", "Au", "Au", "Au", "Au", "Au", "Au", "Au"], "positions_angstrom": [[-3.272, -3.408, 5.5], [-3.272, -8.714, 5.5], [-8.425, -4.552, 5.5], [-8.425, -9.858, 5.5], [-0.593, -3.302, 5.85], [-0.593, -8.608, 5.85], [-5.746, -4.658, 5.85], [-5.746, -9.964, 5.85], [-2.663, -0.666, 6.326], [-2.663, -5.972, 6.326], [-7.816, -1.987, 6.326], [-7.816, -7.293, 6.326], [-5.083, -1.957, 6.205], [-5.083, -7.263, 6.205], [-10.236, -0.697, 6.206], [-10.236, -6.003, 6.206], [-6.059, -3.343, 8.141], [-6.059, -8.65, 8.141], [-0.906, -4.616, 8.142], [-0.906, -9.922, 8.142], [-3.336, -3.307, 8.307], [-3.336, -8.613, 8.307], [-8.488, -4.652, 8.307], [-8.488, -9.958, 8.307], [-5.422, -0.662, 8.825], [-5.422, -5.969, 8.825], [-0.268, -1.991, 8.825], [-0.268, -7.297, 8.825], [-7.848, -1.926, 8.988], [-7.848, -7.232, 8.988], [-2.694, -0.727, 8.988], [-2.694, -6.033, 8.988], [-8.782, -3.377, 10.71], [-8.767, -8.699, 10.727], [-3.624, -4.565, 10.719], [-3.616, -9.876, 10.733], [-6.055, -3.294, 10.882], [-6.044, -8.602, 10.887], [-0.899, -4.659, 10.857], [-0.893, -9.969, 10.882], [-8.109, -0.664, 11.464], [-8.112, -5.962, 11.418], [-2.957, -1.982, 11.446], [-2.949, -7.294, 11.437], [-0.238, -1.95, 11.543], [-0.228, -7.282, 11.53], [-5.38, -0.691, 11.552], [-5.38, -5.999, 11.531], [-6.344, -4.618, 13.321], [-6.314, -9.915, 13.332], [-1.201, -3.338, 13.317], [-1.162, -8.655, 13.377], [-8.805, -3.308, 13.44], [-8.749, -8.59, 13.486], [-3.624, -4.65, 13.465], [-3.6, -9.935, 13.5], [-0.488, -0.685, 13.903], [-0.561, -5.948, 13.798], [-5.667, -2.011, 13.889], [-5.7, -7.288, 13.865], [-2.988, -1.929, 14.227], [-2.978, -7.219, 14.2], [-8.081, -0.727, 14.29], [-8.184, -5.946, 14.143], [-11.738, -10.413, 16.35], [-8.98, -9.896, 16.134], [-16.45, -9.334, 15.904], [-13.769, -8.458, 16.235], [-12.016, -13.379, 16.209], [-9.391, -12.741, 16.148], [-6.752, -12.046, 16.438], [-14.374, -11.272, 16.179], [-12.634, -16.203, 16.118], [-9.806, -15.506, 16.201], [-7.087, -14.76, 15.797], [-14.7, -14.09, 16.137], [-10.706, -7.693, 16.144], [-7.831, -17.776, 16.198], [-15.435, -16.772, 16.358], [-13.154, -9.985, 18.715], [-10.358, -9.291, 18.651], [-7.589, -8.622, 18.59], [-15.173, -7.886, 18.674], [-13.752, -12.829, 18.658], [-11.018, -12.151, 18.639], [-8.325, -11.412, 18.703], [-15.867, -10.711, 18.647], [-14.368, -15.645, 18.695], [-11.632, -14.986, 18.593], [-8.892, -14.257, 18.635], [-16.468, -13.614, 18.652], [-12.387, -17.791, 18.613], [-9.611, -17.104, 18.638], [-6.882, -16.373, 18.621], [-14.683, -9.503, 21.091], [-11.934, -8.795, 21.091], [-9.186, -8.088, 21.091], [-6.438, -7.38, 21.091], [-15.37, -12.333, 21.091], [-12.621, -11.625, 21.091], [-9.873, -10.918, 21.091], [-7.125, -10.21, 21.091], [-16.057, -15.163, 21.091], [-13.308, -14.455, 21.091], [-10.56, -13.748, 21.091], [-7.812, -13.04, 21.091], [-13.996, -17.285, 21.091], [-11.247, -16.578, 21.091], [-8.499, -15.87, 21.091], [-11.476, -10.446, 23.458], [-8.728, -9.739, 23.458], [-16.286, -9.031, 23.458], [-13.538, -8.324, 23.458], [-12.163, -13.276, 23.458], [-9.415, -12.569, 23.458], [-6.667, -11.861, 23.458], [-14.225, -11.154, 23.458], [-12.85, -16.106, 23.458], [-10.102, -15.399, 23.458], [-7.354, -14.691, 23.458], [-14.912, -13.984, 23.458], [-10.789, -7.616, 23.458], [-8.041, -17.521, 23.458], [-15.599, -16.814, 23.458]]}, "structure_relaxed_by_DFT": {"cell_angstrom": [[-10.306, 0.0, 0.0], [0.0, -10.612, 0.0], [0.0, 0.0, 28.958]], "elements": ["Si", "Si", "Si", "Si", "Zr", "Zr", "Zr", "Zr", "Zr", "Zr", "Zr", "Zr", "Si", "Si", "Si", "Si", "Si", "Si", "Si", "Si", "Zr", "Zr", "Zr", "Zr", "Zr", "Zr", "Zr", "Zr", "Si", "Si", "Si", "Si", "Si", "Si", "Si", "Si", "Zr", "Zr", "Zr", "Zr", "Zr", "Zr", "Zr", "Zr", "Si", "Si", "Si", "Si", "Si", "Si", "Si", "Si", "Zr", "Zr", "Zr", "Zr", "Zr", "Zr", "Zr", "Zr", "Si", "Si", "Si", "Si", "Au", "Au", "Au", "Au", "Au", "Au", "Au", "Au", "Au", "Au", "Au", "Au", "Au", "Au", "Au", "Au", "Au", "Au", "Au", "Au", "Au", "Au", "Au", "Au", "Au", "Au", "Au", "Au", "Au", "Au", "Au", "Au", "Au", "Au", "Au", "Au", "Au", "Au", "Au", "Au", "Au", "Au", "Au", "Au", "Au", "Au", "Au", "Au", "Au", "Au", "Au", "Au", "Au", "Au", "Au", "Au", "Au", "Au", "Au", "Au"], "positions_angstrom": [[-3.272, -3.408, 5.5], [-3.272, -8.714, 5.5], [-8.425, -4.552, 5.5], [-8.425, -9.858, 5.5], [-0.593, -3.302, 5.85], [-0.593, -8.608, 5.85], [-5.746, -4.658, 5.85], [-5.746, -9.964, 5.85], [-2.663, -0.666, 6.326], [-2.663, -5.972, 6.326], [-7.816, -1.987, 6.326], [-7.816, -7.293, 6.326], [-5.083, -1.957, 6.205], [-5.083, -7.263, 6.205], [-10.236, -0.697, 6.206], [-10.236, -6.003, 6.206], [-6.059, -3.343, 8.141], [-6.059, -8.65, 8.141], [-0.906, -4.616, 8.142], [-0.906, -9.922, 8.142], [-3.336, -3.307, 8.307], [-3.336, -8.613, 8.307], [-8.488, -4.652, 8.307], [-8.488, -9.958, 8.307], [-5.422, -0.662, 8.825], [-5.422, -5.969, 8.825], [-0.268, -1.991, 8.825], [-0.268, -7.297, 8.825], [-7.848, -1.926, 8.988], [-7.848, -7.232, 8.988], [-2.694, -0.727, 8.988], [-2.694, -6.033, 8.988], [-8.838, -3.374, 10.705], [-8.821, -8.694, 10.72], [-3.679, -4.568, 10.71], [-3.668, -9.876, 10.715], [-6.11, -3.304, 10.886], [-6.1, -8.613, 10.898], [-0.953, -4.642, 10.865], [-0.946, -9.943, 10.886], [-8.192, -0.656, 11.423], [-8.193, -5.961, 11.399], [-3.041, -1.981, 11.409], [-3.035, -7.293, 11.402], [-0.315, -1.925, 11.534], [-0.315, -7.263, 11.53], [-5.463, -0.694, 11.548], [-5.462, -6.012, 11.524], [-6.458, -4.615, 13.287], [-6.438, -9.918, 13.328], [-1.313, -3.303, 13.27], [-1.28, -8.623, 13.381], [-8.903, -3.306, 13.428], [-8.867, -8.588, 13.463], [-3.73, -4.638, 13.446], [-3.718, -9.92, 13.448], [-0.596, -0.646, 13.875], [-0.675, -5.91, 13.786], [-5.775, -2.021, 13.868], [-5.815, -7.29, 13.865], [-3.1, -1.88, 14.168], [-3.108, -7.198, 14.163], [-8.196, -0.764, 14.235], [-8.303, -5.958, 14.152], [-11.751, -10.608, 16.4], [-8.975, -9.965, 16.126], [-16.45, -9.421, 15.845], [-13.784, -8.543, 16.186], [-11.975, -13.696, 15.846], [-9.458, -12.797, 16.146], [-6.816, -12.116, 16.413], [-14.388, -11.326, 16.148], [-12.711, -16.372, 16.123], [-9.771, -15.629, 16.198], [-7.082, -14.815, 15.764], [-14.717, -14.138, 16.139], [-10.782, -7.871, 15.962], [-7.852, -17.875, 16.143], [-15.497, -16.828, 16.375], [-13.198, -10.042, 18.648], [-10.386, -9.367, 18.569], [-7.612, -8.724, 18.502], [-15.21, -7.935, 18.594], [-13.746, -12.886, 18.559], [-11.04, -12.289, 18.538], [-8.36, -11.485, 18.642], [-15.895, -10.78, 18.562], [-14.36, -15.697, 18.63], [-11.639, -15.064, 18.453], [-8.892, -14.331, 18.561], [-16.464, -13.703, 18.562], [-12.408, -17.892, 18.522], [-9.658, -17.219, 18.534], [-6.952, -16.446, 18.546], [-14.691, -9.547, 20.932], [-11.943, -8.839, 20.932], [-9.195, -8.132, 20.932], [-6.446, -7.424, 20.932], [-15.378, -12.377, 20.932], [-12.63, -11.669, 20.932], [-9.882, -10.962, 20.932], [-7.133, -10.254, 20.932], [-16.066, -15.207, 20.932], [-13.317, -14.499, 20.932], [-10.569, -13.792, 20.932], [-7.82, -13.084, 20.932], [-14.004, -17.329, 20.932], [-11.256, -16.622, 20.932], [-8.508, -15.914, 20.932], [-11.485, -10.49, 23.299], [-8.737, -9.782, 23.299], [-16.295, -9.075, 23.299], [-13.546, -8.368, 23.299], [-12.172, -13.32, 23.299], [-9.424, -12.612, 23.299], [-6.675, -11.905, 23.299], [-14.233, -11.198, 23.299], [-12.859, -16.15, 23.299], [-10.111, -15.442, 23.299], [-7.362, -14.735, 23.299], [-14.92, -14.028, 23.299], [-10.798, -7.66, 23.299], [-8.05, -17.565, 23.299], [-15.608, -16.858, 23.299]]}, "work_of_adhesion_is_capped": "The calculated work to part is larger than the metal's own work of cohesion, so the work of adhesion is the latter. The work to part is the interface's, and a margin of under about 0.1 J/m² doesn't settle which would break first.", "notes_on_the_results": {"warnings": ["By PET-MAD's energies of known phases, these two would react, by 0.04 eV an atom. This is their contact before any new phase has grown."]}, "run_times": ["search of a film's placings with PET-MAD (124 atoms): 61 s on 16 vCPUs (AMD EPYC).", "r²SCAN+rVV10 relaxation of a slab, 5 runs (60 to 124 atoms): 70 to 1,939 s each on 16 vCPUs (AMD EPYC, Intel Xeon)."]}